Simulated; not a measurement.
{"formula": "Mg2IrAu", "space_group": "I4/mmm", "property": "optical response and colour of a metal", "method": {"name": "r²SCAN", "program": "dft", "known_error": "In our tests on 21 metals, its reflectance near 633 nm missed the measured one by 4 percentage points in the median, but by 19 to 28 in copper, TiN and AuAl₂, and in an earlier test by 38 in VN."}, "notes": ["The spectrum is that of independent particles, without local fields or spin–orbit coupling. The free electrons' damping isn't calculated, but taken as 0.1 eV. The transitions between bands are smeared by 0.1 eV, and their lifetimes, which would smooth peaks and dips, are left out.", "A reflectance is a flat surface's at normal incidence, and the colour is that of its mirror reflection in daylight. They and ε are means over polarisations. The film is free-standing and has that mean ε, and the sunlight is AM1.5G. The sphere is far smaller than the wavelength, and a value for a range is a mean over photon energy.", "r²SCAN puts the filled d bands of Au too high, so any transitions from them begin too low, in a true metal by some tenths of an eV.", "The lowest plasmon is taken as the first energy at which ε₁ rises through zero with an ε₂ under 2, or under 5 if that zero is sharp. The strongest peak of energy loss can lie far higher. Over 8 eV ε₁ often grazes zero, so the plasmon can be many eV wide, and another zero could have counted. Its energy hasn't been tested against measurement."], "values": {"unscreened_plasma_energy_of_free_electrons_eV": 6.51, "least_unscreened_plasma_energy_over_polarisations_eV": 6.09, "polarisation_of_plasmon_and_onset": "along c", "lowest_plasmon_eV": 16.12, "interband_onset_eV": null, "reflectance_percent": {"450 nm": 55, "550 nm": 62, "633 nm": 65, "650 nm": 65}, "permittivity_at_633_nm": {"ε1": -10, "ε2": 19}, "interband_ε2": {"0.5 eV": 19, "0.75 eV": 28, "1 eV": 23, "1.25 eV": 28, "1.5 eV": 25, "2 eV": 18, "3 eV": 9.8, "5 eV": 4.0}, "plasmonic_quality_−ε1/ε2_at_633_nm": 0.51, "colour_CIELAB": {"L*": 83, "a*": 0, "b*": 6, "C*": 6}, "sunlight_absorbed_by_an_opaque_piece_percent": 33, "daylight_through_a_10_nm_film_percent": 26, "width_of_hyperbolic_range_eV": 0.0, "absorption_of_a_small_sphere_in_water_um2_per_um3": {"400 to 700 nm": 19, "700 to 1350 nm": 4.8}, "mean_interband_ε2_from_800_to_2500_nm": 26}, "structure": {"cell": {"a": 4.236, "c": 7.05}, "sites": [["Mg", "4d", 0, 0.5, 0.25], ["Ir", "2a", 0, 0, 0], ["Au", "2b", 0, 0, 0.5]], "relaxed_in": "r²SCAN", "starting_structure": "a calculated one from the Alexandria database"}, "ground_state": {"method": "r²SCAN", "program": "dft", "energy_above_hull_meV_per_atom": 36, "magnetic_order": "none"}, "notes_on_the_results": {"notes": ["The free electrons' plasma energy is 6.51 eV (6.1 across c and 7.3 along c). The plasmon is given for light polarised along c, where the crystal conducts best. That polarisation's ε₁ first rises through zero at 6.43 eV, but with an ε₂ of 3.4 that is too damped to count as a plasmon. With such a loss a zero counts only if its width is under a fifth of its energy, and this one's width is more than that energy. The lowest zero that is sharp, or has little loss, is the plasmon at 16.12 eV.", "Up to 8 eV, the mean ε₂ of the transitions between bands has a local peak of 28 at 1.3 eV. For light polarised along c, the ε₂ of the transitions between bands is already over 1 at 0.3 eV, the lowest energy that is looked at, so no onset is given. A clear window, in which it stays under 1 just above the plasmon, is looked for only where the plasmon lies under 5 eV.", "At 633 nm, depending on the polarisation, it reflects 64% across c and 66% along c, a contrast of 3 points by the unrounded values.", "The absorption of a small sphere of it in water has no strong, clear peak between 0.5 and 5 eV, but rises to 118 μm² per μm³ by 5 eV. The sphere's plasmon needs ε₁ near −3.5 and a small ε₂.", "From 6.43 eV to 7.57 eV, ε₁ is negative for one polarisation and positive for another, and that is the widest of several such stretches. But to count as hyperbolic it has to be larger in size than ε₂ in both, and no such range is 0.05 eV wide. Within that stretch it comes nearest at 6.88 eV, where ε is −0.48 + 3.7i across c and 0.29 + 3.5i along c.", "The remaining notes are on the crystal's structure and ground state.", "The crystal lies 36 meV per atom above another structure of this formula, one from Alexandria in space group P4/mmm."]}, "run_times": {"this_property": ["r²SCAN single point with independent-particle optics (4 atoms, 10×10×10 k-mesh, 54 bands, k·p interpolation between the k-points): 41 s on 4 vCPUs (Intel Xeon)."]}}